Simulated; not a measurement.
{"formula": "Ca3AgO", "space_group": "Pm-3m", "property": "relaxed structure and formation energy", "method": {"name": "r²SCAN", "program": "dft", "known_error": "On compounds other than oxides and halides in our tests, it missed measured formation enthalpies by 0.06 eV per atom and volumes by 1.6% on average. Its competing phases and elements may have used any of our builds. Put on one zero, their energies agreed within 0.13 meV per atom in nine of ten, but about one magnetic run in fifty ended in another state."}, "notes": ["A learned potential took the relaxation's first steps, and DFT finished it. No distortion of lower symmetry was looked for, except any that an order of spins or orbitals brings, so the crystal may be unstable against one.", "The hull is built from a list of measured and predicted phases of these elements, in the same method. Most of those were relaxed by a learned potential and then loosely by DFT, which in a few left the potential's cell as it was.", "In our tests the cohesive energies of 22 transition metals missed by 0.4 eV per atom on average, and a compound carries its elements' errors in proportion.", "The states at the Fermi level are averaged over about 0.1 eV.", "The formation energy is relative to fcc Ca, fcc Ag and O₂ molecules.", "Our list of phases has no other structure of this formula, so none was compared."], "structure": {"cell": {"a": 4.809}, "sites": [["Ca", "3c", 0, 0.5, 0.5], ["Ag", "1a", 0, 0, 0], ["O", "1b", 0.5, 0.5, 0.5]], "relaxed_in": "r²SCAN", "before_relaxation": {"source": "a calculated one from the Alexandria database", "space_group": "Pm-3m", "cell": {"a": 4.849}, "sites": [["Ca", "3c", 0, 0.5, 0.5], ["Ag", "1a", 0, 0, 0], ["O", "1b", 0.5, 0.5, 0.5]]}}, "values": {"formation_energy_eV_per_atom": -1.353, "energy_above_hull_meV_per_atom": 74, "cohesive_energy_eV_per_atom": 3.74, "band_gap_eV": 0.0, "states_at_fermi_level_per_eV_per_atom": 0.4, "unenhanced_sommerfeld_coefficient_mJ_per_K2_per_mol_of_atoms": 0.93, "density_g_per_cm3": 3.65, "volume_Å3_per_atom": 22.24, "magnetic_order": "none", "dimensions_of_bonding": 3, "is_polar": false, "nearest_neighbours_Å": {"Ca–O": 2.4, "Ca–Ag": 3.4}, "neighbours": {"Ca": "2 O at 2.40 Å (180° apart), 8 Ca at 3.40 Å and 4 Ag at 3.40 Å", "Ag": "12 Ca at 3.40 Å [cuboctahedron]", "O": "6 Ca at 2.40 Å [OCa₆ octahedron]"}, "lowest_mixture_of_other_formulas": [{"formula": "Ca5Ag3", "space_group": "I4/mcm", "share_of_atoms": 0.4, "formation_energy_eV_per_atom": -0.257, "structure_is_from": "the Materials Project"}, {"formula": "CaO", "space_group": "Fm-3m", "share_of_atoms": 0.4, "formation_energy_eV_per_atom": -3.219, "structure_is_from": "the Materials Project"}, {"formula": "Ca3Ag", "space_group": "Pnma", "share_of_atoms": 0.2, "formation_energy_eV_per_atom": -0.178, "structure_is_by_analogy": true}], "energy_above_that_mixture_meV_per_atom": 74}, "notes_on_the_results": {"notes": ["No moments survive from a start with parallel spins. The first, coarse run had moments, which died in the relaxation."]}, "run_times": {"relaxation_and_ground_state": ["The learned potential PET-MAD, first guess at the structure, which DFT may not use (5 atoms): 13 s on 4 vCPUs (AMD EPYC).", "r²SCAN single point, 4 runs (5 atoms): from 6 s (250 k-points, light settings) to 12 s (5×5×5 k-mesh, spin-polarised) on 4 vCPUs (Intel Xeon), summing to 36 s.", "r²SCAN relaxation, 2 runs (5 atoms, 500 k-points, spin-polarised, 4 steps): 15 to 16 s each on 4 vCPUs (Intel Xeon).", "r²SCAN single point with band energies (5 atoms, 500 k-points, bands at 85 k-points): 16 s on 4 vCPUs (Intel Xeon).", "Together these used 6.4 vCPU-minutes."]}}